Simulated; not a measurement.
{"formula": "CaYSc2", "space_group": "P4mm", "property": "orbital make-up of the electronic states", "method": {"name": "r²SCAN, with Löwdin's projections of the states", "program": "our DFT code", "known_error": "In our tests on 61 crystals, our DFT code and VASP agreed within 0.05 eV on a centre and 1 point on a share nine times in ten, but another choice of orbitals often changes a share by 10 to 60% of itself, and typically moves a centre by 0.1 eV, or by 0.3 for an early metal's d and 0.7 for a metal's p."}, "notes": ["Our DFT code projects the states on free atoms' orbitals, made orthogonal by Löwdin's method, and our own script averages over energy, so counts and shares are approximate.", "A shell's centre is the mean energy of the middle 80% of its filled states, over all its element's atoms, and its marks are the means around their 10% and 90% points. Its count includes its share of the bonds, so a formally empty shell has one too.", "Energies are from the Fermi level, and states are counted down to −17 eV. A shell may have gaps between its marks, so its centre is a mean and needn't be a level. Weight in a distant band can pull a mark far out, and the centre too.", "Densities of states are of both spins, and are converged to about 5%, except beside narrow peaks and in dips. Those at the Fermi level are averaged over about 0.1 eV, so beside a steep edge they take in its tail.", "The rest of the states lies in shells that aren't named, such as most elements' outer s, or in no orbital, as between the atoms. Most metals' empty p shells aren't projected on, so their neighbours' counts and shares take in part of that weight.", "The empty d shell of Ca is projected on for the shares, and not for the counts.", "The d shells of Ca, Y and Sc are wide enough to take in part of the neighbours' states, so their weight in the filled states and at the Fermi level can be too high.", "The remaining notes are on the crystal's structure and ground state.", "r²SCAN can give a metal moments that are too large, or that the real one lacks, and can choose the wrong order."], "structure": {"cell": {"a": 3.605, "c": 9.607}, "sites": [["Ca", "1a", 0, 0, 0], ["Y", "1b", 0.5, 0.5, 0.305], ["Sc", "1a", 0, 0, 0.5281], ["Sc", "1b", 0.5, 0.5, 0.7247]], "relaxed_in": "r²SCAN", "starting_structure": "a calculated one from the Alexandria database"}, "values": {"filled_shells": {"Y 4d": {"electrons_per_atom": 2.2, "centre_eV": -1.08, "lower_mark_eV": -2.1, "upper_mark_eV": -0.4}, "Sc 3d": {"electrons_per_atom": 1.8, "centre_eV": -0.96, "lower_mark_eV": -2.0, "upper_mark_eV": -0.4}}, "states_at_the_fermi_level_per_eV_per_atom": 0.44, "mean_states_per_eV_per_atom_in_ranges_from_the_fermi_level": {"−1.5 to 0 eV": 1.08, "−0.3 to 0 eV": 0.58, "0 to 0.3 eV": 0.77, "0 to 1.5 eV": 1.85}, "shares_at_the_fermi_level_percent": {"Sc 3d": 40, "Y 4d": 21, "Ca 3d": 18, "the rest": 22}, "states_at_the_fermi_level_per_eV_per_atom_of_its_element": {"Ca 3d": 0.31, "Y 4d": 0.36, "Sc 3d": 0.35}}, "ground_state": {"method": "r²SCAN", "program": "our DFT code", "energy_above_hull_meV_per_atom": 105, "magnetic_order": "ferrimagnetic"}, "notes_on_the_results": {"notes": ["Within 1.5 eV of the Fermi level the density of states, per eV and atom and averaged over about 0.1 eV, is highest (2.60) at +0.40 eV. Within 1.5 eV of the Fermi level it is lowest (0.44) at the Fermi level."]}, "run_times": {"this_property": ["Our DFT code, r²SCAN single point with density of states, 2 runs (4 atoms, 400 k-points, 2,268-point k-mesh for the density of states, spin-polarised): 42 to 44 s each on 16 vCPUs (AMD EPYC).", "Of these, the runs added for the analysis of the shells (methods run: r²SCAN) used 11 vCPU-minutes.", "Of these, the runs added for the analysis of the Fermi level (methods run: r²SCAN) used 12 vCPU-minutes.", "A calculation may also rest on runs that weren't added for it."]}}